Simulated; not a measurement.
{"formula": "KAmNb6Cl18", "space_group": "R3", "property": "magnetic ground state among collinear orders", "method": {"name": "r²SCAN+rVV10", "program": "dft", "known_error": "On compounds of Ce, Yb and the actinides in our tests, it told rightly whether a magnet has a net moment or is an antiferromagnet in 29 of 41, and gave moments to 30 of 43 that have no magnetic order."}, "notes": ["The moments are spins alone, and a site's is that within a sphere whose radius is about 0.4 of its atom's shortest bond.", "The values with spin–orbit coupling rest on a further run, with no atom moved and the spins started along c. All the others leave it out.", "The polarisation is averaged over about 0.1 eV.", "Nearly all the compounds of Am from which the hull is built are copies of like elements' compounds, so a missing competing phase is likelier than usual.", "A partly filled 5f shell has several states in r²SCAN, and a calculation can end in one that is up to 0.1 eV per atom above the lowest, with another gap and another ranking of the magnetic orders. In our tests, r²SCAN's volumes for metals with moments on americium ran from 4 to 15% too large. In our tests against measurement, r²SCAN bound trivalent americium too weakly, by about 0.8 eV for each Am atom, and tetravalent by 0.4. So it can make americium divalent where it really isn't.", "The moments on americium are the spins alone, without the orbital moment. In trivalent americium, the usual kind, the orbital moment cancels the spin, so americium may really have no moment.", "Without a U, r²SCAN+rVV10 can turn an insulating oxide or halide with moments into a metal.", "r²SCAN+rVV10 can give a metal moments that are too large, or that the real one lacks, and can choose the wrong order."], "caution": "Some of these results are doubtful; see the notes after them.", "structure": {"cell": {"a": 9.27, "c": 25.586}, "sites": [["K", "3a", 0, 0, 0.0019], ["Am", "3a", 0, 0, 0.28], ["Nb", "9b", 0.0338, 0.1969, 0.828], ["Nb", "9b", 0.1714, 0.7016, 0.4015], ["Cl", "9b", 0.0396, 0.2629, 0.2201], ["Cl", "9b", 0.0404, 0.2302, 0.6715], ["Cl", "9b", 0.0637, 0.2455, 0.4483], ["Cl", "9b", 0.1115, 0.7111, 0.0093], ["Cl", "9b", 0.1513, 0.7292, 0.7811], ["Cl", "9b", 0.143, 0.7067, 0.5579]], "relaxed_in": "r²SCAN+rVV10", "starting_structure": "a guess, made by putting other elements into another crystal's structure, with its cell estimated from like compounds, by learned potentials and a fit to DFT's volumes"}, "values": {"magnetic_order": "ferromagnetic", "kind_of_order_is_decided_in_this_method": false, "net_moment_μB_per_formula_unit": 6.67, "magnetisation_T": 0.12, "site_moments_μB": {"Am": 6.01}, "spin_polarisation_at_fermi_level_percent": 80, "whole_band_gap_of_the_insulating_spin_eV": 1.14, "with_spin_orbit": {"sizes_of_spin_moments_μB": {"Am": 5.78}, "net_spin_moment_μB_per_formula_unit": 6.35}, "without_it_on_the_same_k_points": {"sizes_of_spin_moments_μB": {"Am": 6.01}, "net_spin_moment_μB_per_formula_unit": 6.0}, "list_of_orders": [{"order": "parallel spins", "energy_meV_per_magnetic_atom": 0}, {"order": "spins opposed in 2/3 of the Am–Am pairs at 9.26 Å and 1/3 at 10.10 Å", "energy_meV_per_magnetic_atom": 0.6}, {"order": "spins opposed in 1/3 of the Am–Am pairs at 9.26 Å and 1/3 at 10.10 Å", "energy_meV_per_magnetic_atom": 3.3}, {"order": "spins opposed in 2/3 of the Am–Am pairs at 9.26 Å and 2/3 at 10.10 Å", "energy_meV_per_magnetic_atom": 8.2}]}, "ground_state": {"method": "r²SCAN+rVV10", "program": "dft", "energy_above_hull_meV_per_atom": 6}, "notes_on_the_results": {"notes": ["By their coarse meshes of k-points, the list's energies can be several meV off.", "The magnetic order is undecided, since the lowest states are too close to rank with confidence. One of them has opposed spins and no net moment, and the values are for another.", "This is the lowest state found from 15 collinear starts. The list's distances and energies, per Am, are from rougher runs with fewer k-points, on the structure relaxed from parallel spins. An order that turns over less often, as with two layers up and two down, or unevenly, as with one spin in four, lies closer to parallel spins, at 0 meV per Am in the rougher runs, but isn't counted as the best other state. The list leaves out further states, from +34 up.", "The ground state's Fermi level lies about 0.1 eV above a gap of about 0.3 eV, with 2 electrons between them for every 26 atoms, and less than 0.1 eV below a gap of about 1.0 eV, with 1 hole between them for every 26 atoms. It is a half-metal, with its gap in the minority spin. The polarisation's average reaches an edge of that gap, so the polarisation isn't a half-metal's 100% in the other spin, and the crystal may only be near one. DFT can miss strong correlation in the 5f bands of americium, so the real states at the Fermi level may be quite different."]}}